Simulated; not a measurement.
{"formula": "Ni8Ge2Sb", "space_group": "C2/m", "property": "orbital make-up of the electronic states", "method": {"name": "r²SCAN, with Löwdin's projections of the states", "program": "our DFT code", "known_error": "In our tests on 61 crystals, our DFT code and VASP agreed within 0.05 eV on a centre and 1 point on a share nine times in ten, but another choice of orbitals often changes a share by 10 to 60% of itself, and typically moves a centre by 0.1 eV, or by 0.3 for an early metal's d and 0.7 for a metal's p."}, "notes": ["Our DFT code projects the states on free atoms' orbitals, made orthogonal by Löwdin's method, and our own script averages over energy, so counts and shares are approximate.", "A shell's centre is the mean energy of the middle 80% of its filled states, over all its element's atoms, and its marks are the means around their 10% and 90% points. Its count includes its share of the bonds, so a formally empty shell has one too.", "Energies are from the Fermi level, and states are counted down to −12 eV, or −17 for Ge 4s, Ge 4p, Sb 5s and Sb 5p. A shell may have gaps between its marks, so its centre is a mean and needn't be a level. Weight in a distant band can pull a mark far out, and the centre too.", "Densities of states are of both spins, and are converged to about 5%, except beside narrow peaks and in dips. Those at the Fermi level are averaged over about 0.1 eV, so beside a steep edge they take in its tail.", "The rest of the states lies in shells that aren't named, such as most elements' outer s, or in no orbital, as between the atoms. Most metals' empty p shells aren't projected on, so their neighbours' counts and shares take in part of that weight.", "These states are calculated without spin–orbit coupling, which would split Sb 5p."], "values": {"filled_shells": {"Ni 3d": {"electrons_per_atom": 8.9, "centre_eV": -1.9, "lower_mark_eV": -3.8, "upper_mark_eV": -0.6}, "Ge 4s": {"electrons_per_atom": 1.5, "centre_eV": -9.92, "lower_mark_eV": -11.6, "upper_mark_eV": -4.8}, "Ge 4p": {"electrons_per_atom": 3.1, "centre_eV": -4.63, "lower_mark_eV": -7.1, "upper_mark_eV": -1.8}, "Sb 5s": {"electrons_per_atom": 1.6, "centre_eV": -10.98, "lower_mark_eV": -12.4, "upper_mark_eV": -5.8}, "Sb 5p": {"electrons_per_atom": 3.6, "centre_eV": -5.12, "lower_mark_eV": -7.0, "upper_mark_eV": -2.2}}, "states_at_the_fermi_level_per_eV_per_atom": 0.64, "mean_states_per_eV_per_atom_in_ranges_from_the_fermi_level": {"−1.5 to 0 eV": 1.87, "−0.3 to 0 eV": 0.83, "0 to 0.3 eV": 0.55, "0 to 1.5 eV": 0.38}, "shares_at_the_fermi_level_percent": {"Ni 3d": 78, "Ge 4p": 8, "Sb 5p": 4, "Ge 4s": 2, "Sb 5s": 1, "the rest": 7}, "states_at_the_fermi_level_per_eV_per_atom_of_its_element": {"Ni 3d": 0.68, "Ge 4s": 0.066, "Ge 4p": 0.28, "Sb 5s": 0.064, "Sb 5p": 0.27}}, "structure": {"cell": {"a": 13.138, "b": 3.668, "c": 5.843, "beta": 110.83}, "sites": [["Ni", "4i", 0.0926, 0, 0.4692], ["Ni", "4i", 0.1773, 0, 0.9255], ["Ni", "4i", 0.3349, 0, 0.7596], ["Ni", "4i", 0.4653, 0, 0.2711], ["Ge", "4i", 0.2977, 0, 0.3291], ["Sb", "2a", 0, 0, 0]], "relaxed_in": "r²SCAN", "starting_structure": "a calculated one from the Alexandria database"}, "ground_state": {"method": "r²SCAN", "program": "our DFT code", "energy_above_hull_meV_per_atom": 71, "magnetic_order": "none"}, "notes_on_the_results": {"notes": ["Within 1.5 eV of the Fermi level the density of states, per eV and atom and averaged over about 0.1 eV, is highest (2.66) at −1.35 eV. Within 1.5 eV of the Fermi level it is lowest (0.32) at +1.25 eV."]}, "run_times": {"this_property": ["Our DFT code, r²SCAN single point with density of states (11 atoms, 700 k-points, 4,332-point k-mesh for the density of states): 2.7 min on 16 vCPUs (Intel Xeon)."]}}